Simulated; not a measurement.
{"formula": "TiSnO4", "space_group": "Cmmm", "property": "vacancy", "of": {"defect": "Sn vacancy", "charge": 0}, "method": {"name": "r²SCAN supercell, relaxed in a fixed cell", "program": "dft", "known_error": "In 25 pure metals the vacancy's energy was 0.3 eV from the measured one on average and up to 1.1 eV off, and five vacancies other than O's in compounds with a gap were 0.2 to 1.1 eV too low; no alloy or metallic compound was checked, and of magnetic compounds only two oxides, whose O vacancies were 0.3 and 0.9 eV too high."}, "notes": ["Those differ slightly, which adds to the error of any difference between the runs, and can by itself fail a check.", "It is in a supercell of 96 atoms that repeats every 11.2 Å.", "In the compound the chemical potential of Sn is at most its element's, and wherever it is lower, the vacancy costs less by as much.", "Only the neutral defect was calculated, though in a crystal with a gap a charged one may cost less.", "The values leave out spin–orbit coupling.", "The remaining notes are on the crystal's structure and ground state.", "The gap in r²SCAN is typically 20 to 30% too narrow, by our tests."], "caution": "Some of these results are doubtful; see the notes after them.", "values": {"formation_energy_with_its_atom_put_in_its_element_eV": 9.89, "the_same_with_no_atom_moved_eV": 13.04, "element_as": "grey Sn (space group Fd-3m)", "change_of_net_moment_muB": 2.0}, "structure": {"cell": {"a": 6.619, "b": 6.643, "c": 3.071}, "sites": [["Ti", "2a", 0, 0, 0], ["Sn", "2c", 0.5, 0, 0.5], ["O", "4g", 0.2969, 0, 0], ["O", "4j", 0, 0.1871, 0.5]], "relaxed_in": "r²SCAN", "starting_structure": "a calculated one from the Materials Project"}, "ground_state": {"method": "r²SCAN", "program": "dft", "energy_above_hull_meV_per_atom": 25, "magnetic_order": "none"}, "notes_on_the_results": {"notes": ["Relaxing moves the nearest atoms: 6 O by between 0.99 Å inwards and 0.18 Å outwards. That counts only the distance from the site, and the whole move is up to 1.48 Å. The distances that shorten by 0.4 Å or more, to under 3.6 Å, are 1 O–O from 2.91 to 1.23 Å, 1 O–Sn from 3.71 to 2.95 Å, 2 O–Ti from 4.20 to 3.30 Å, 1 O–O from 2.91 to 2.34 Å, 1 O–O from 2.91 to 2.49 Å, 1 O–O from 3.41 to 2.80 Å and 2 more, which may include new bonds.", "The crystal's gap in r²SCAN is 2.21 eV, and the vacancy leaves 1.0 empty states in it, about 0.9 eV above the valence band, and 1.0 empty states in it, about 1.2 eV above the valence band.", "Many real oxides, nitrides and halides trap a hole on one or two anions beside a cation's vacancy, and a functional without exact exchange tends to spread it. So such a vacancy's empty levels may lie much deeper in the gap, and nothing here shows that it is a shallow acceptor.", "The vacancy is set against the supercell relaxed without it, which lies 0.07 eV under the undistorted crystal. A learned potential (PET-OMat) gave DFT its first guess. It also pushed the atoms around this vacancy to look for other minima, and the lowest that it reached in that way led DFT to a higher form. Five further starting structures for DFT had a new bond or two between the vacancy's anions. Those gave no clearly lower form. The lowest form with a new pair of O that had no moment was also relaxed with spin started on those atoms. That gave the lowest form. Such a search can miss a still lower form. Also relaxed: the same site from a pushed guess, 0.66 eV higher (its largest move is O's 1.38 Å and its shortest new contact is O–O at 1.26 Å); the same site from a starting structure with bonded anions, 0.85 eV higher (its largest move is O's 0.97 Å and its shortest new contact is O–O at 1.20 Å); the same site from a starting structure with bonded anions, 1.12 eV higher (its largest move is O's 1.01 Å and its shortest new contact is O–O at 1.22 Å); the same site from the undistorted crystal, 1.17 eV higher; the same site from a starting structure with bonded anions, 2.01 eV higher; the same site from a starting structure with bonded anions, 4.83 eV higher. Part of that comparison is only on the relaxation's coarser k-points."]}, "run_times": {"this_property": ["The learned potential PET-OMat, relaxations of a supercell with a vacancy (95 atoms, 1 defect position): 70 s on 16 vCPUs (Intel Xeon).", "r²SCAN relaxation in a fixed cell, 12 runs (95 atoms, 4 k-points): from 35 s (9 steps) to 5.5 min (spin-polarised, 14 steps) on 16 vCPUs, summing to 19 min.", "r²SCAN relaxation in a fixed cell (96 atoms, 4 k-points, 7 steps): 2.1 min on 4 vCPUs (Intel Xeon).", "r²SCAN single point, 16 runs (95 atoms): from 27 s (4 k-points, spin-polarised) to 3.1 min (16 k-points, spin-polarised) on 16 vCPUs, summing to 13 min.", "r²SCAN single point, 7 runs: from 5 s (6 atoms, 64 k-points) to 4.6 min (95 atoms, 4 k-points, spin-polarised) on 4 vCPUs, summing to 14 min.", "r²SCAN single point, 4 runs (95 atoms, 4 k-points, spin-polarised): 1.9 to 2.1 min each on 16 vCPUs (AMD EPYC), summing to 8.1 min.", "r²SCAN single point (95 atoms, 4 k-points, spin-polarised): 11 min on 4 vCPUs (Intel Xeon).", "Together these used 13 vCPU-hours.", "Its runs, timed or not, include those on the perfect crystal, but not any shared ones behind its element's energy."]}}